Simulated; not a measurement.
{"formula": "LiNb3O8", "space_group": "P2_1/c", "property": "lattice thermal conductivity", "of": {"temperature_K": 600}, "method": {"name": "the phonons' Boltzmann equation with three-phonon, four-phonon and isotope scattering, and wave-like tunnelling between branches, on forces from r²SCAN", "program": "The DFT code, phono3py 4.13 and FourPhonon 1.3, with our own scripts for the force constants", "known_error": "In our tests near 300 K, some in PBEsol, crystals that were too anharmonic for this method or had imaginary modes came out at 0.3 to 4 times the measured value."}, "notes": ["An element's sites are numbered in the order in which the structure lists them.", "Wavevectors q are in the reciprocal axes of the conventional cell.", "The remaining notes are on the crystal's structure and ground state.", "In a wide-gap oxide of Ti, V, Nb, Ta, Mo or W, the gap in r²SCAN is typically 0 to 15% below the measured edge of absorption, by our tests."], "caution": "Some of these results are doubtful; see the notes after them.", "structure": {"cell": {"a": 7.492, "b": 5.025, "c": 15.329, "beta": 107.31}, "sites": [["Li", "4e", 0.2393, 0.2425, 0.0793], ["Nb", "4e", 0.0189, 0.7416, 0.1649], ["Nb", "4e", 0.2516, 0.7452, 0.4258], ["Nb", "4e", 0.4912, 0.2333, 0.3314], ["O", "4e", 0.0003, 0.0625, 0.0986], ["O", "4e", 0.0851, 0.584, 0.7837], ["O", "4e", 0.1479, 0.0667, 0.451], ["O", "4e", 0.2364, 0.5973, 0.155], ["O", "4e", 0.279, 0.0813, 0.8451], ["O", "4e", 0.3527, 0.6031, 0.5395], ["O", "4e", 0.4143, 0.0678, 0.2177], ["O", "4e", 0.4613, 0.578, 0.8994]], "relaxed_in": "r²SCAN", "starting_structure": "a measured one from the Crystallography Open Database"}, "values": {"conductivity_W_per_m_K": null}, "ground_state": {"method": "r²SCAN", "program": "dft", "energy_above_hull_meV_per_atom": 0, "magnetic_order": "none"}, "notes_on_the_results": {"notes": ["The conductivity isn't settled, since at 600 K the calculated widths of its phonons are on average 8.9% of their frequencies, and we trust this perturbation theory only up to 8%. Without four-phonon scattering, whose calculated rates are unsure once they are so high, the mean width would be 5.6%. The fitted force constants give no imaginary phonon.", "The solution itself came to 1.82 W/(m K), as a mean over directions. That and the figures below may be far off, and count as no values. In our tests, crystals that were too anharmonic mostly came out at 0.4 to 0.9 times their measured conductivities, but CuI at 4 times. The force constants were fitted to the forces in 70 randomly displaced supercells, with Born charges found by perturbation theory with r²SCAN.", "By direction, the solution came to 1.67 W/(m K) along a, 2.20 along b and 1.66 along c, and its principal values are 1.51, 1.75 and 2.20. The lowest lies 35° from the normal to a and b.", "The heat capacity is 3.32 MJ/(m³ K). In displacements as large as classical thermal motion's, the cubic forces are 21% of the harmonic ones. The strongest bonds set that figure, which says little of a loosely held atom. Over all the modes, most of which carry little heat, the phonons' widths are on average 8.9% of their frequencies, and would be 5.6% without four-phonon scattering. Four-phonon collisions make 12% of the scattering of those that carry the heat.", "Half of the heat is carried by phonons below 55 cm⁻¹, and nine tenths below 162, in a spectrum that reaches 907. Half is carried by free paths of over 10.0 nm, in modes that hold 0.37% of the heat capacity. Half is carried by phonons that are faster than 3.0 km/s, and half by those that live longer than 2.8 ps. These medians follow whichever modes still carry the heat, so more scattering can raise them.", "By frequency, in steps of 50 cm⁻¹ from zero, the shares of the heat are 44, 36, 8, 3, 1, 1, 1 and 1%, with 4% above 400. By branch, counted from the lowest at each wavevector, the first 6 carry 30, 22, 12, 5, 7 and 3%, and the other 138 together 21%.", "These are the 8 modes with the largest shares of the heat on this mesh of 105 wavevectors, each with its number of equivalent wavevectors, its frequency, speed and lifetime, and their joint share: branch 1 at q = (0, 0, 1/3), ×2, 23 cm⁻¹, 3.1 km/s, 31 ps, 7.6%; branch 1 at q = (0, 1/7, 0), ×2, 35 cm⁻¹, 3.5 km/s, 10 ps, 4.3%; branch 3 at q = (0, 1/7, 0), ×2, 59 cm⁻¹, 5.6 km/s, 3.4 ps, 3.7%; branch 2 at q = (0, 1/7, 1/3), ×4, 42 cm⁻¹, 3.4 km/s, 6.0 ps, 3.6%; branch 1 at q = (0, 1/7, 1/3), ×4, 40 cm⁻¹, 3.2 km/s, 5.6 ps, 3.1%; branch 1 at q = (1/5, 1/7, −1/3), ×4, 45 cm⁻¹, 2.9 km/s, 6.8 ps, 3.0%; branch 2 at q = (1/5, 0, 0), ×2, 36 cm⁻¹, 3.6 km/s, 7.1 ps, 2.8%; branch 2 at q = (1/5, 1/7, 0), ×4, 46 cm⁻¹, 3.2 km/s, 4.7 ps, 2.5%. The modes nearest Γ also stand for the longer waves that the mesh misses, so their shares, and those of the lowest frequencies, depend on the mesh.", "It would be 8% higher without four-phonon scattering, the same with one isotope of each element, and the same by relaxation times. Tunnelling between modes gives 51% of it, or 0.93 W/(m K), which is left out of the shares of the heat above. Our own correction for the longest sound waves, which phono3py's mesh samples poorly, gives 10% of the conductivity. In grains of 100 nm, whose walls scatter every phonon, it is 1.68 W/(m K), or 92% as much. Of the heat in those grains, tunnelling aside, half is carried below 59 cm⁻¹ and nine tenths below 189, and the lowest three branches carry 59%. With the bulk crystal's tunnelling, the conductivity within such a grain is 1.58 W/(m K) along a, 2.05 along b and 1.50 along c. Tunnelling isn't calculated again for the mean values without four-phonon scattering, with one isotope of each element and in grains, but is held at 0.93 W/(m K).", "By the fitted force constants, the lowest optical mode at Γ is 62 cm⁻¹, moving the atoms mostly along a, with 76% of its kinetic energy on Nb (26% on Nb2 and 26% on Nb3) and 24% on O; and the lowest mode of the waves that double the cell, at q = (0, 0, 1/2), is 35 cm⁻¹, moving the atoms mostly along a, with 70% of its kinetic energy on Nb (24% on Nb2 and 23% on Nb3) and 29% on O. Under 40 cm⁻¹ the fit can be off by tens of cm⁻¹, and can hide a weak instability.", "At 600 K its phonons are strongly damped. Heat then also shifts their frequencies, which is left out, and can change the value by a third or more.", "A separate calculation of its harmonic spectrum, by frozen waves, found no imaginary mode at its own wavevectors."]}, "run_times": {"this_property": ["Drawing of randomly displaced supercells: 8 s on 4 vCPUs (AMD EPYC).", "r²SCAN single point, 74 runs: from 12 s (144 atoms, 2 k-points) to 1.9 min (240 atoms, 6 k-points) on 16 vCPUs (AMD EPYC), summing to 41 min.", "r²SCAN DFPT permittivity and Born charges with their ground state (48 atoms, 18 k-points, further k-points of its own for the field's response): 3.2 min on 4 vCPUs (Intel Xeon 6975P-C).", "phono3py and FourPhonon, phonon Boltzmann transport with three-phonon scattering and randomly sampled four-phonon processes, after a fit of force constants to given forces (48 atoms, 105 three-phonon q-points): 26 min on 16 vCPUs (AMD EPYC).", "Together these used 18 vCPU-hours."]}}